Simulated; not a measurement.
{"material": "amorphous Sb₂₅Ge₁₉Se₅₆", "nominal_atomic_percent": {"Ge": 19.0, "Sb": 25.0, "Se": 56.0}, "how_its_cells_were_made": "A learned potential (a NEP) cooled 6 melts of about 100 atoms (starting temperature 1200 K) at 0.7 K/ps, under 0.3 GPa, and another, PET-MAD, annealed them. VASP, in r²SCAN+rVV10 without spin, then relaxed each glass's atoms and volume at 0 K. The melts were cooled under a load, which was chosen to bring six trial glasses near their measured densities. So fast a quench leaves more disorder than a real glass has, and the composition may really crystallise or unmix.", "cell": "Number 6 of 6. One cell's values scatter about the glass's.", "atoms_in_the_cell": {"Ge": 19, "Sb": 26, "Se": 57}, "structure": {"method": "A learned potential's quench, last relaxed in r²SCAN+rVV10 by our DFT code.", "cubic_cell_side_angstrom": 14.515, "positions_angstrom": {"Ge": [[11.2, 5.72, 7.63], [5.11, 12.86, 5.1], [11.07, 10.81, 0.31], [5.09, 7.27, 13.74], [13.41, 7.2, 5.9], [2.3, 8.69, 11.93], [12.95, 13.63, 6.71], [10.43, 3.06, 10.0], [2.65, 2.99, 7.61], [2.36, 4.16, 14.35], [5.74, 5.7, 5.07], [5.07, 11.3, 3.22], [4.98, 3.25, 4.93], [13.32, 9.09, 11.72], [5.43, 9.07, 6.09], [3.97, 1.44, 10.39], [0.54, 10.88, 14.3], [5.62, 10.29, 11.93], [6.01, 4.53, 0.94]], "Sb": [[8.48, 4.16, 2.56], [1.57, 2.29, 3.15], [9.38, 0.82, 13.33], [1.19, 4.33, 9.37], [5.53, 6.41, 9.18], [4.81, 0.34, 1.79], [6.93, 13.98, 6.82], [0.85, 14.33, 12.34], [10.45, 14.21, 4.21], [10.23, 7.79, 12.18], [11.63, 0.48, 9.75], [10.62, 7.12, 3.74], [11.83, 14.5, 1.7], [1.31, 12.39, 2.72], [8.57, 12.32, 3.06], [8.26, 8.39, 1.1], [13.52, 3.29, 13.32], [0.89, 13.25, 8.96], [8.9, 11.88, 10.58], [7.55, 2.34, 4.6], [6.63, 3.68, 11.6], [7.68, 10.45, 8.27], [2.35, 6.32, 7.05], [8.98, 4.63, 6.5], [13.01, 4.12, 1.57], [5.39, 12.22, 8.62]], "Se": [[12.2, 12.4, 4.84], [12.47, 7.8, 13.52], [13.21, 7.46, 3.57], [5.64, 12.33, 1.19], [2.83, 10.38, 3.26], [6.54, 9.57, 3.81], [8.65, 12.16, 6.26], [7.26, 0.6, 2.65], [5.29, 9.58, 14.2], [7.41, 6.4, 3.42], [10.07, 10.06, 2.56], [1.06, 4.65, 2.09], [0.78, 13.76, 6.45], [3.16, 3.59, 10.99], [4.76, 4.25, 7.61], [13.82, 10.86, 1.78], [0.57, 8.27, 10.37], [3.46, 0.77, 8.13], [0.75, 1.61, 14.24], [0.23, 1.08, 10.09], [13.81, 11.36, 12.33], [4.3, 3.12, 2.54], [3.66, 8.04, 8.5], [6.33, 1.34, 10.48], [4.04, 6.15, 1.01], [1.47, 8.7, 14.17], [11.64, 0.03, 12.54], [9.28, 3.36, 12.19], [5.57, 2.79, 13.74], [11.4, 9.21, 10.33], [13.26, 2.08, 3.17], [0.74, 8.4, 6.66], [0.59, 5.3, 13.02], [3.88, 11.37, 6.58], [9.68, 12.93, 0.61], [10.7, 4.46, 4.13], [9.06, 14.18, 9.45], [3.43, 14.27, 11.96], [7.08, 6.83, 6.99], [7.23, 6.29, 13.65], [12.9, 12.33, 8.74], [4.01, 7.34, 4.83], [6.87, 8.82, 10.55], [11.37, 7.99, 6.92], [11.95, 1.19, 7.05], [3.37, 10.66, 11.15], [9.07, 9.8, 13.47], [3.74, 6.77, 11.85], [3.53, 14.37, 4.06], [1.28, 3.12, 5.64], [13.25, 4.92, 6.66], [11.37, 5.31, 9.96], [10.41, 2.05, 0.95], [6.62, 12.44, 11.87], [10.28, 6.7, 1.16], [2.15, 12.58, 0.2], [8.59, 3.0, 8.43]]}}, "density": {"method": "The volume that VASP's r²SCAN+rVV10 gave after the learned potential's quench.", "known_error": "It was about 4% under the measured density in 32 chalcogenide glasses and films.", "g_per_cm3": 4.91}, "thermal_conductivity": {"method": "Calculated by the harmonic theory of Allen and Feldman, in r²SCAN+rVV10 without spin, by our plane-wave PAW DFT code. That relaxed the cell's atoms again at its volume, to 0.003 eV/Å, and found its force constants by perturbation theory, at 300 eV and Γ. They were interpolated to 4×4×4 wavevectors, with the long-ranged forces of the Born charges. A mode's diffusivity sums its couplings to the others by the heat flux, and we gave that sum's delta function a Gaussian's standard deviation of 0.36 meV, which is four spacings of the lower half of the modes. The modes have Bose–Einstein statistics, and the structure is frozen at every temperature. Anharmonicity, the long free paths of sound waves, any electrons' heat and a film's interfaces are left out.", "known_error": "It usually reads low, and it failed its check on changes. For about 35 chalcogenide glasses and films at room temperature, it gave a median of about 0.75 of the measured value, and 0.6 to 1.15 for eight in ten. Most bulk selenides read about 0.7, as did Ge₂Sb₂Te₅, the best-measured film, while one laboratory's films and two Te-rich glasses mostly read high. It followed the changes among bulk Ge–Ga–Se glasses, but among like tellurides it did worse than assuming none. Other temperatures are unchecked, and many such glasses soften or crystallise below 600 K.", "cautions": ["Some of these results are doubtful; see the notes after them."], "at_300_k_w_per_m_k": 0.164, "along_x_y_and_z_at_300_k_w_per_m_k": [0.177, 0.156, 0.158], "by_temperature_w_per_m_k": {"100 K": 0.148, "150 K": 0.157, "200 K": 0.161, "250 K": 0.163, "300 K": 0.164, "400 K": 0.165, "500 K": 0.165, "600 K": 0.166}, "notes_on_the_results": {"cautions": ["In this cell, some interpolated modes away from Γ are imaginary, and are left out."]}}, "dielectric_response": {"method": "Perturbation theory in r²SCAN+rVV10 by our DFT code, on one shifted k-point, with the ions' part from the harmonic modes at Γ. One soft mode can dominate that part in a cell.", "known_error": "These weren't checked against measurements, and defect levels in a quenched cell's gap can inflate them. In 99 chalcogenide cells the electronic constant was a median 6% above that of a method in VASP, and the static one 9%. In this cell, the program warned that the k-points may be too few for this response.", "electronic_dielectric_constant": 10.8, "static_dielectric_constant": 50.5, "mean_born_charges_e": {"Ge": 2.38, "Sb": 2.6, "Se": -1.98}}, "run_times": ["r²SCAN+rVV10 relaxation, perturbation theory with a field and Allen–Feldman sums in our DFT code (102 atoms): 1,242 s on 16 vCPUs (AMD EPYC)."]}